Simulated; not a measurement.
{"formula": "V15WFe4", "space_group": "P4/mmm", "property": "plasma frequency and Fermi velocity", "method": {"name": "r²SCAN", "program": "The DFT code and BoltzTraP2 26.3.1", "known_error": "In our tests on 28 metals, its plasma frequencies missed the measured ones by 13% in the median and were mostly too high, most of all in the magnets Fe and FeSn, at 1.7 and 2.6 times the measured."}, "notes": ["BoltzTraP2 interpolated the bands from 3440 irreducible k-points. The sums over the Fermi surface are at 300 K, without spin–orbit coupling. The plasma frequency is Drude's, unscreened. All electrons are taken to have one mean free path λ, which isn't calculated. Correlations that make electrons heavier are left out.", "These are the figures of the magnetic order that is given, and can change much with that order.", "The remaining notes are on the crystal's structure and ground state.", "r²SCAN puts the magnetic metals Cr, Fe and Co too low in energy beside many of their compounds, so one that has been made can seem unstable, most of all where that element is among its competing phases.", "r²SCAN can give a metal moments that are too large, or that the real one lacks, and can choose the wrong order."], "structure": {"cell": {"a": 4.174, "c": 14.848}, "sites": [["V", "1a", 0, 0, 0], ["V", "2e", 0, 0.5, 0.5], ["V", "2g", 0, 0, 0.2028], ["V", "2g", 0, 0, 0.4013], ["V", "4i", 0, 0.5, 0.1044], ["V", "4i", 0, 0.5, 0.3017], ["W", "1c", 0.5, 0.5, 0], ["Fe", "2h", 0.5, 0.5, 0.2027], ["Fe", "2h", 0.5, 0.5, 0.4005]], "relaxed_in": "r²SCAN", "starting_structure": "a calculated one from the Alexandria database"}, "values": {"plasma_frequency_eV": 4.25, "rms_fermi_velocity_1e5_m_per_s": 3.13, "resistivity_times_mean_free_path_1e-16_ohm_m2": 10.2, "lowest_plasma_frequency_eV": 3.57, "highest_plasma_frequency_eV": 4.55, "resistivity_times_mean_free_path_along_best_axis_1e-16_ohm_m2": 9.06, "resistivity_times_mean_free_path_along_worst_axis_1e-16_ohm_m2": 13.6, "spin_polarisation_of_current_percent": -38}, "ground_state": {"method": "r²SCAN", "program": "dft", "energy_above_hull_meV_per_atom": 25, "magnetic_order": "ferrimagnetic"}, "notes_on_the_results": {"notes": ["The plasma frequency is 4.55 eV in the ab plane and 3.57 along c, with a root mean square of 4.25.", "The resistivity times λ is 9.06 × 10⁻¹⁶ Ω m² in the ab plane and 13.6 along c, with a harmonic mean of 10.2.", "The mean plasma frequency is 2.37 eV for the majority spin and 3.52 eV for the minority spin, which add in squares. In these sums the two spins have 0.57 and 0.34 states per eV and atom, with root-mean-square velocities of 2.21 and 4.22 × 10⁵ m/s. With one relaxation time, the current's spin polarisation is 38%, in favour of the minority spin."]}, "run_times": {"this_property": ["r²SCAN single point with band energies, 24 runs (20 atoms, 768 k-points, spin-polarised): from 72 s (bands at 344 k-points) to 4.1 min (bands at 320 k-points) on 16 vCPUs (Intel Xeon), summing to 56 min.", "BoltzTraP2, band interpolation and Boltzmann transport, 5 runs (20 atoms): from 5 s (43 bands, 44 irreducible k-points) to 23 s (44 bands, 1,356 irreducible k-points) on 4 vCPUs (AMD EPYC), summing to 53 s.", "BoltzTraP2, band interpolation and Boltzmann transport (20 atoms, 44 bands, 3,440 irreducible k-points): 73 s on 32 vCPUs (AMD EPYC).", "Together these used 16 vCPU-hours."]}}